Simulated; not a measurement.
{"reaction": "Ru(EtCp)Me(CO)2 → Ru(EtCp)Me(CO) + CO", "what": "Loss of CO from dicarbonyl(ethylcyclopentadienyl)(methyl)ruthenium as a neutral molecule, in the gas", "ligands": {"EtCp": "ethylcyclopentadienyl", "Me": "methyl", "CO": "carbonyl"}, "about": "Each species is calculated as one uncharged molecule in vacuum, in its lowest form found, whatever its form in a real solid, liquid or vapour. Molecules are chosen to fill series, and some have never been made.", "method": {"program": "The DFT code, in Gaussian basis sets, with all electrons and scalar relativity (X2C).", "structures": "Shapes, conformers and spins were searched with the learned potential OrbMol-v2. The lowest few of each spin were then relaxed in PBE0-D3(BJ), which also gave the harmonic vibrations. That used x2c-TZVPPall on C and H, and the energies' basis on other atoms.", "energies": "Single points on those structures, each with a search for lower electronic states, in x2c-TZVPPall (quadruple zeta from K on) with added diffuse functions, and with no counterpoise correction. Open shells are unrestricted, and so is a singlet where that lowers it. Each species has the spin that is lowest in ωB97M-V, which is the main method. ωB97M(2) is a double hybrid. Its second-order term can fail badly for a partly filled d shell, above all in the first row.", "CCSD(T)": "On restricted Hartree–Fock orbitals, in x2c-TZVPPall, plus MP2's change on going to x2c-QZVPPall with added diffuse functions. Hf to Hg instead have cc-pwCVTZ-PP and cc-pwCVQZ-PP, with core potentials. The valence is correlated, with any shells just under it, and the rest is frozen. It isn't extrapolated to a complete basis.", "thermal_terms": "An ideal gas at 1 bar, of rigid rotors with PBE0-D3(BJ)'s unscaled harmonic vibrations. The entropy of modes under about 100 cm⁻¹ is damped by Grimme's formula. Only one conformer counts, so entropies and free energies of floppy molecules are rough. All the methods share these terms, and the spin–orbit shift.", "charges_and_bond_orders": "Intrinsic charges and spin populations come from the DFT code's own form of intrinsic atomic orbitals, and bond orders are Wiberg–Mayer indices in similar orbitals.", "spin_orbit_coupling": "Its shift is that of self-consistent two-component PBE0, in a triple-zeta basis with spin–orbit core potentials on heavy atoms. A light degenerate radical has its first-order lowering instead, and a free F, Cl or Br atom has its hydride's shift plus that lowering (an atom's from the DFT code's built-in PBE atom)."}, "check_against_measurements": "On 25 measured binding enthalpies of neutral ligands (mostly CO on transition metals, and amines and ethers on group 13), ωB97M-V is off by a mean of 13 kJ/mol (12%), and misses the marks that were set beforehand. Its changes between like molecules are 52% off, and 23 of the 27 clear ones have the right sign. The other methods' mean errors are PBE0-D3(BJ) 14% (a miss), r²SCAN-D4 17% (a miss), ωB97M(2) 27% (a miss), CCSD(T) 9.9% on 18. CCSD(T)'s leaves out 2 cases with a free Cu atom or opposed spins, withheld by a rule made after this check showed that such values can be far off.", "check_of_the_search": "Of 139 random reactions that were searched again, with 2.5 times the effort and other random starts, 0 of 263 species and 2 of 32 saddles came out over 4 kJ/mol lower. The largest fall in a barrier was 41 kJ/mol (13%). The reaction enthalpies moved by a mean of 0.1 kJ/mol (0.04%). That leaves out 1 whose repeat hadn't ended.", "products_less_reactants": {"enthalpy_at_298_K_kJ_per_mol": {"ωB97M-V": 191.5, "PBE0-D3(BJ)": 220.4, "r²SCAN-D4": 230.8, "ωB97M(2)": 210.3, "CCSD(T)": 203.5}, "agreement": "The 5 values agree on its sign. They span 39 kJ/mol, or 21% of ωB97M-V's.", "its_parts_kJ_per_mol": {"ωB97M-V electronic energy": 203.6, "spin–orbit shift": -0.5, "PBE0-D3(BJ) zero-point energy": -15.8, "heating to 298 K": 4.2}, "PBE0-D3(BJ)_entropy_at_298_K_J_per_mol_K": 166, "ωB97M-V_Gibbs_energy_at_1_bar_kJ_per_mol": {"298 K": 142, "500 K": 108, "700 K": 74}, "D3(BJ)_dispersion's_part_of_PBE0's_value_kJ_per_mol": 10.7}, "the_broken_bond_in_PBE0-D3(BJ)": {"ligand": "CO", "distances_Å": {"Ru–C": 1.854}, "bond_order": 1.08, "relaxed_force_constant_N_per_m": 346, "ligand's_intrinsic_charge_e": -0.07, "ligand's_Bader_charge_e": -0.18, "electronic_energy_to_part_the_unrelaxed_fragments_kJ_per_mol": 268, "their_relaxation_afterwards_kJ_per_mol": {"the rest": -33, "the ligand": -3}}, "ceilings_on_the_rate": {"method": "A rough ceiling, as no path was searched: the equilibrium constant, times the rate at which the two products would rejoin if every collision of hard spheres 5 Å across did so, and at most kT/h. A barrier to rejoining, a change of spin or the need to line up makes the real rate lower, perhaps by powers of ten. It's the forward rate alone, in the high-pressure limit, so a small molecule at a reactor's pressure can be far slower, and a surface far faster. The rates aren't checked against measurements, and an error of 10 kJ/mol changes one 8-fold at 300 °C. The methods share their entropies, whose error can be tenfold too, and isn't in the spread.", "200 °C": {"log10_of_the_rate_per_s": {"ωB97M-V": -2.5, "PBE0-D3(BJ)": -5.7, "r²SCAN-D4": -6.9, "ωB97M(2)": -4.6, "CCSD(T)": -3.9}, "spread_across_methods_in_powers_of_ten": 4.3, "in_ωB97M-V": {"set_by": "the products' parting", "ΔH_kJ_per_mol": 191, "log10_of_the_prefactor_of_exp(−ΔH/RT)_per_s": 18.6}}, "300 °C": {"log10_of_the_rate_per_s": {"ωB97M-V": 1.1, "PBE0-D3(BJ)": -1.5, "r²SCAN-D4": -2.5, "ωB97M(2)": -0.6, "CCSD(T)": 0.0}, "spread_across_methods_in_powers_of_ten": 3.6, "in_ωB97M-V": {"set_by": "the products' parting", "ΔH_kJ_per_mol": 191, "log10_of_the_prefactor_of_exp(−ΔH/RT)_per_s": 18.5}}, "400 °C": {"log10_of_the_rate_per_s": {"ωB97M-V": 3.7, "PBE0-D3(BJ)": 1.4, "r²SCAN-D4": 0.6, "ωB97M(2)": 2.2, "CCSD(T)": 2.8}, "spread_across_methods_in_powers_of_ten": 3.1, "in_ωB97M-V": {"set_by": "the products' parting", "ΔH_kJ_per_mol": 190, "log10_of_the_prefactor_of_exp(−ΔH/RT)_per_s": 18.4}}}, "species": [{"species": "Ru(EtCp)Me(CO)2", "name": "dicarbonyl(ethylcyclopentadienyl)(methyl)ruthenium", "formula": "C10H12O2Ru", "spin": "singlet", "spins_tried": ["singlet", "triplet", "quintet"], "starts_relaxed": {"by the learned potential": 46, "by DFT, until clearly higher": 9}, "in_PBE0-D3(BJ)": {"bonds_to_the_centre": [{"ligand": "EtCp", "count": 1, "binds": "by 5 of its 5 possible donor atoms", "distances_Å": {"Ru–C": [2.248, 2.251, 2.262, 2.274, 2.3]}, "sum_of_those_bonds'_orders": 1.11, "ligand's_intrinsic_charge_e": -0.27}, {"ligand": "Me", "count": 1, "distances_Å": {"Ru–C": 2.134}, "bond_order": 0.7, "relaxed_force_constant_N_per_m": 194, "ligand's_intrinsic_charge_e": -0.24}, {"ligand": "CO", "count": 2, "distances_Å": {"Ru–C": 1.854}, "bond_order": 1.08, "relaxed_force_constant_N_per_m": 346, "ligand's_intrinsic_charge_e": -0.07}], "angles_degrees": {"C–Ru–C": [86, 87, 90], "C–Ru–EtCp": [120, 130]}, "centre's_charge_e": {"intrinsic": 0.65, "Bader": 0.78}, "dipole_moment_D": 3.74, "highest_filled_level_eV": -6.58, "orbital_gap_eV": 5.96, "zero_point_energy_kJ_per_mol": 513.9, "entropy_at_298_K_J_per_mol_K": 490, "strongest_harmonic_infrared_bands_[cm⁻¹,km/mol]": [[596, 44], [2064, 961], [2118, 845], [3045, 58], [3139, 50]], "atoms_Å": "Ru 0.000 0.000 0.000; C -1.284 -1.073 1.539; C -0.136 -1.873 1.328; C 0.861 -2.296 2.355; C 0.741 -1.565 3.679; C -0.129 -2.246 -0.048; C -1.301 -1.710 -0.661; C -2.014 -0.981 0.313; H -1.576 -0.631 2.478; H 0.737 -3.372 2.517; H 1.868 -2.169 1.949; H -0.224 -1.756 4.154; H 0.841 -0.487 3.545; H 1.519 -1.891 4.370; H 0.606 -2.874 -0.525; H -1.587 -1.836 -1.694; H -2.946 -0.458 0.166; C 2.007 0.267 0.676; H 2.014 0.307 1.766; H 2.489 1.169 0.303; H 2.592 -0.592 0.345; C -0.293 1.771 0.466; O -0.483 2.857 0.770; C 0.622 0.540 -1.655; O 1.008 0.861 -2.684"}}, {"species": "Ru(EtCp)Me(CO)", "name": "carbonyl(ethylcyclopentadienyl)(methyl)ruthenium", "formula": "C9H12ORu", "spin": "singlet", "spins_tried": ["singlet", "triplet", "quintet"], "starts_relaxed": {"by the learned potential": 62, "by DFT, until clearly higher": 9}, "in_PBE0-D3(BJ)": {"bonds_to_the_centre": [{"ligand": "EtCp", "count": 1, "binds": "by 5 of its 5 possible donor atoms", "distances_Å": {"Ru–C": [2.129, 2.15, 2.211, 2.239, 2.264]}, "sum_of_those_bonds'_orders": 1.68, "ligand's_intrinsic_charge_e": -0.17}, {"ligand": "Me", "count": 1, "distances_Å": {"Ru–C": 2.051}, "bond_order": 0.75, "relaxed_force_constant_N_per_m": 159, "ligand's_intrinsic_charge_e": -0.32}, {"ligand": "CO", "count": 1, "distances_Å": {"Ru–C": 1.861}, "bond_order": 1.14, "relaxed_force_constant_N_per_m": 303, "ligand's_intrinsic_charge_e": -0.11}], "angles_degrees": {"C–Ru–C": [92], "C–Ru–EtCp": [127, 131]}, "centre's_charge_e": {"intrinsic": 0.6, "Bader": 0.7}, "dipole_moment_D": 2.92, "highest_filled_level_eV": -6.14, "orbital_gap_eV": 3.96, "zero_point_energy_kJ_per_mol": 484.7, "entropy_at_298_K_J_per_mol_K": 459, "strongest_harmonic_infrared_bands_[cm⁻¹,km/mol]": [[384, 43], [822, 43], [2061, 1024], [2863, 34], [3082, 55]], "atoms_Å": "Ru 0.000 0.000 0.000; C 2.066 0.786 -0.014; C 1.192 1.616 -0.767; C 1.334 1.980 -2.208; C 0.020 2.207 -2.934; C 0.203 2.114 0.154; C 0.510 1.648 1.466; C 1.612 0.784 1.342; H 2.921 0.253 -0.400; H 1.905 1.195 -2.708; H 1.947 2.887 -2.263; H 0.199 2.460 -3.979; H -0.548 3.027 -2.491; H -0.598 1.310 -2.893; H -0.602 2.785 -0.103; H -0.043 1.857 2.368; H 2.045 0.208 2.146; C 0.039 -1.328 -1.562; H 0.167 -2.218 -0.902; H 0.914 -1.263 -2.211; H -0.852 -1.508 -2.162; C -1.860 0.003 0.048; O -2.999 0.138 0.099"}}, {"species": "CO", "name": "carbon monoxide", "formula": "CO", "smiles": "[C-]#[O+]", "spin": "singlet"}], "run_times": ["search over shapes, conformers and spins, with the learned potential OrbMol-v2, 3 runs (2 to 25 atoms): 11 to 269 s each on 4 vCPUs (AMD EPYC, Intel Xeon).", "PBE0-D3(BJ) relaxations and vibrations, in the DFT code (25 atoms): 802 s on 16 vCPUs (AMD EPYC).", "single points in four functionals, with PBE0's charges and bond orders, in the DFT code (25 atoms): 155 s on 16 vCPUs (AMD EPYC).", "PBE0-D3(BJ) relaxations and vibrations, in the DFT code (23 atoms): 1,573 s on 8 vCPUs (AMD EPYC).", "single points in four functionals, with PBE0's charges and bond orders, in the DFT code (23 atoms): 928 s on 8 vCPUs (AMD EPYC).", "PBE0-D3(BJ) relaxations and vibrations, in the DFT code (2 atoms): 6 s on 4 vCPUs (AMD EPYC).", "single points in four functionals, with PBE0's charges and bond orders, in the DFT code (2 atoms): 9 s on 4 vCPUs (AMD EPYC).", "PBE0 single points without and with spin–orbit coupling, in the DFT code, 2 runs (23 to 25 atoms): 26 to 46 s each on 8 vCPUs (AMD EPYC).", "CCSD(T) in a triple-zeta basis, and MP2 in a quadruple-zeta one, in the DFT code, 2 runs (23 to 25 atoms): 43 to 53 s each on one H200.", "PBE0 single points without and with spin–orbit coupling, in the DFT code (2 atoms): 3 s on 4 vCPUs (AMD EPYC).", "CCSD(T) in a triple-zeta basis, and MP2 in a quadruple-zeta one, in the DFT code (2 atoms): 3 s on 4 vCPUs (AMD EPYC).", "PBE0-D3(BJ) single points of the two unrelaxed fragments, in the DFT code (23 atoms): 66 s on 8 vCPUs (AMD EPYC)."]}